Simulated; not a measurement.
{"formula": "MnRh4Ge2", "space_group": "R-3m", "property": "magnetic moments under pressure", "method": {"name": "r²SCAN, from cells of slightly less and more volume with the shape and atoms relaxed, at 0 K", "program": "dft", "known_error": "In our tests of r²SCAN on three strongly magnetic metals, the net moment's fall with pressure was within 12% of the measured one in two of them, but three times too small in YFe₂, and in 29 crystals whose d ln m/d ln V was 1 or more, another meta-GGA found no magnetic order in half, and typically differed by a factor of two in the rest."}, "notes": ["The remaining notes are on the crystal's structure and ground state.", "r²SCAN can give a metal moments that are too large, or that the real one lacks, and can choose the wrong order."], "values": {"log_moment_slope_with_log_volume": 0.43, "hydrostatic_bulk_modulus_GPa": 199}, "structure": {"cell": {"a": 4.153, "c": 20.403}, "sites": [["Mn", "3a", 0, 0, 0], ["Rh", "6c", 0, 0, 0.1257], ["Rh", "6c", 0, 0, 0.3764], ["Ge", "6c", 0, 0, 0.2466]], "relaxed_in": "r²SCAN", "starting_structure": "a calculated one from the Alexandria database"}, "ground_state": {"method": "r²SCAN", "program": "dft", "energy_above_hull_meV_per_atom": 6, "magnetic_order": "antiferromagnetic"}, "notes_on_the_results": {"notes": ["With 2% less and more volume (steps of 0.02 in ln V), and the shape and atoms relaxed, in the same magnetic order, the pressure changes by +4.17 and −3.78 GPa, which is a bulk modulus of 199 GPa. Each 1% of volume changes a by 0.31% and c by 0.38%.", "The integral of the spin density's size, which is 0.71 μB per atom, changes by −0.86% when squeezed and by +0.86% when stretched, so d ln m/d ln V is 0.43."]}, "run_times": {"this_property": ["r²SCAN relaxation in a fixed cell, 5 runs (14 atoms, 432 k-points, spin-polarised): from 19 s (2 steps) to 29 s (3 steps) on 16 vCPUs (AMD EPYC), summing to 2.1 min."]}}